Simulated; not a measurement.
{"formula": "Y2MgF8", "space_group": "C2/m", "property": "orbital make-up of the electronic states", "method": {"name": "r²SCAN, with Löwdin's projections of the states", "program": "our DFT code", "known_error": "In our tests on 61 crystals, our DFT code and VASP agreed within 0.05 eV on a centre and 1 point on a share nine times in ten, but another choice of orbitals often changes a share by 10 to 60% of itself, and typically moves a centre by 0.1 eV, or by 0.3 for an early metal's d and 0.7 for a metal's p."}, "notes": ["Our DFT code projects the states on free atoms' orbitals, made orthogonal by Löwdin's method, and our own script averages over energy, so counts and shares are approximate.", "A shell's centre is the mean energy of the middle 80% of its filled states, over all its element's atoms, and its marks are the means around their 10% and 90% points. Its count includes its share of the bonds, so a formally empty shell has one too.", "What a shell has below the lowest energy that is counted, as in the 2s bands of N, O and F, is left out, so its count can be short.", "Energies are from the valence-band top, and states are counted down to −12 eV. A shell may have gaps between its marks, so its centre is a mean and needn't be a level. Weight in a distant band can pull a mark far out, and the centre too.", "The shares of the highest filled and the lowest empty state are means over any states that are degenerate with them. Those within 0.3 eV can differ, since a flatter band nearby can outweigh that state.", "The rest of the states lies in shells that aren't named, such as most elements' outer s, or in no orbital, as between the atoms. At the lowest empty state it is so large that the named shells are a poor description. Most metals' empty p shells aren't projected on, so their neighbours' counts and shares take in part of that weight.", "The d shell of Y is wide enough to take in part of the neighbours' states, so its weight in the filled states can be too high.", "The remaining notes are on the crystal's structure and ground state.", "The gap of a halide in r²SCAN is typically 25 to 35% too narrow, by our tests."], "caution": "The crystal's structure or ground state is in some doubt; see the notes after the results.", "values": {"filled_shells": {"Y 4d": {"electrons_per_atom": 0.9, "centre_eV": -2.49, "lower_mark_eV": -3.4, "upper_mark_eV": -1.3}, "F 2p": {"electrons_per_atom": 5.6, "centre_eV": -1.73, "lower_mark_eV": -3.1, "upper_mark_eV": -0.4}}, "shares_within_0.3_eV_of_the_valence_band_top_percent": {"F 2p": 99, "Y 4d": 1, "the rest": 1}, "shares_within_0.3_eV_of_the_conduction_band_bottom_percent": {"Y 4d": 83, "F 2p": 8, "the rest": 8}, "shares_of_the_highest_filled_state_percent": {"F 2p": 98, "Y 4d": 1}, "shares_of_the_lowest_empty_state_percent": {"Y 4d": 3, "F 2p": 1, "the rest": 96}}, "structure": {"cell": {"a": 9.401, "b": 7.015, "c": 4.549, "beta": 108.85}, "sites": [["Y", "4i", 0.3238, 0, 0.6205], ["Mg", "2a", 0, 0, 0], ["F", "4i", 0.1328, 0, 0.7631], ["F", "4i", 0.4191, 0, 0.2003], ["F", "8j", 0.1432, 0.1909, 0.2663]], "relaxed_in": "r²SCAN", "starting_structure": "a calculated one from the Alexandria database"}, "ground_state": {"method": "r²SCAN", "program": "our DFT code", "energy_above_hull_meV_per_atom": 41, "magnetic_order": "none"}, "notes_on_the_results": {"notes": ["The remaining notes are on the crystal's structure and ground state.", "Learned potentials relaxed some other structures of this formula and put them higher, and DFT didn't calculate them, so one may still be lower."]}, "run_times": {"this_property": ["Our DFT code, r²SCAN single point with density of states (11 atoms, 150 k-points, 1,300-point k-mesh for the density of states): 20 s on 16 vCPUs (AMD EPYC)."]}}